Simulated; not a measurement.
{"material": "amorphous Si₇₄Zr₁₈B₈ oxide", "family": "silicate glasses and oxynitrides", "design": {"base": "Si", "second": "B", "second_percent": 8, "third": "Zr", "third_percent": 18, "fourth": null, "fourth_percent": 0, "nitrogen": 0}, "nominal_atomic_percent": {"B": 2.7, "O": 66.22, "Si": 25.0, "Zr": 6.08}, "method": "One cell of this glass, which learned potentials quenched from the melt and DFT then relaxed. One cell's values scatter about the glass's. Springs kept the hot anions from pairing. So fast a quench leaves more disorder than a real glass has, and the composition may really crystallise or unmix. VASP then calculated the cells in r²SCAN+rVV10 at one k-point, without spin. A cell counts as relaxed if no force is over 0.15 eV/Å. A learned potential proposes how the ions follow a strain or a field, and directions in which it slides are pinned. That can leave one cell's modulus a fifth too high. The moduli are Voigt's averages, an upper bound. Neighbours are counted within 1.32 times the cation's usual distance to its three nearest anions, and their means are over the cations. The mean bond length averages each kind of bond's median. The formation energy is from the elements' crystals and molecules, whose runs had their own cutoff and k-meshes, with no correction. The electrons' responses are plain r²SCAN's. The spectrum is of independent electrons on a finer mesh, with the empty bands raised by HSE06's shift. Tauc's line is fitted where α is 30,000 to 200,000 per cm, and no gap is given where it ends well below the cells' lowest transitions. The index is at 633 nm, from ε∞ in a finite field, with that spectrum's dispersion.", "check_against_measurements": {"summary": "Against measurements on dense films and bulk glasses of oxides and oxynitrides, this method's mean error, and its root-mean-square error in a change, were: density 1% low and 5% (45 cases); Young's modulus 18% low and 21% (29 cases); index 1% high and 3% (34 cases); dielectric constant κ 3% low and 37% (76 cases); Tauc gap 13% low and 23% (31 cases, and 1 with no value). Over amorphous materials of all sorts, they were 1% high and 2% for 50 bond lengths, and 1% high and 13% for 53 coordination numbers. No formation energy or thermal conductivity was compared.", "properties": {"density": {"bar": "met", "least_change_taken_as_resolved": "12%"}, "Young's modulus": {"bar": "missed, with an error in a change of 21% (23% among films), against a bar of 11% and 64% for predicting no change", "least_change_taken_as_resolved": "26%"}, "refractive index": {"bar": "missed, with an error in a change of 4.1% among films, against a bar of 3.5% and 19% for predicting no change", "least_change_taken_as_resolved": "7%"}, "dielectric constant κ": {"bar": "missed, with an error in a change of 37% (45% among films), against a bar of 15% and 90% for predicting no change", "least_change_taken_as_resolved": "57%"}, "Tauc gap": {"bar": "missed, with an error in a change of 23%, against a bar of 9% and 39% for predicting no change", "least_change_taken_as_resolved": "26%"}, "mean bond length": {"bar": "missed, with an error in a change of 2.7% among films, against a bar of 2% and 22% for predicting no change", "least_change_taken_as_resolved": "4%"}, "mean coordination number": {"bar": "missed, with an error in a change of 13% (15% among films), against a bar of 10% and 69% for predicting no change", "least_change_taken_as_resolved": "17%"}}}, "atoms_in_the_cell": {"B": 4, "O": 68, "Si": 25, "Zr": 6}, "density_g_per_cm3": 2.694, "youngs_modulus_gpa": 66.684, "mean_coordination": 4.114, "mean_bond_length_angstrom": 1.691, "formation_energy_ev_per_atom": -3.021, "static_dielectric_constant": 5.358, "refractive_index": 1.58, "tauc_gap_ev": 6.321, "bulk_modulus_gpa": 33.42, "shear_modulus_gpa": 28.56, "electronic_dielectric_constant": 2.458, "hse06_gap_between_levels_at_gamma_ev": 6.021, "failures": [], "structure_from_the_learned_potential": {"cubic_cell_side_angstrom": 11.426, "positions_angstrom": {"B": [[9.318, 1.087, 10.323], [7.948, 8.538, 4.379], [11.232, 10.969, 3.981], [5.49, 3.803, 3.553]], "O": [[1.12, 2.849, 9.632], [10.502, 6.298, 6.823], [4.847, 4.963, 3.769], [5.279, 10.272, 0.132], [11.325, 4.996, 8.963], [4.598, 7.52, 3.451], [8.195, 1.752, 5.442], [6.174, 8.136, 7.676], [10.538, 5.848, 3.431], [4.539, 10.021, 6.826], [0.149, 1.716, 7.362], [9.137, 7.924, 4.768], [5.802, 11.387, 4.846], [4.555, 3.547, 8.715], [10.582, 3.877, 11.282], [3.18, 11.296, 4.999], [6.258, 0.977, 10.452], [1.402, 7.728, 2.725], [8.107, 4.284, 0.804], [6.457, 5.387, 8.979], [6.694, 3.704, 6.75], [4.079, 1.174, 0.284], [10.386, 10.048, 3.317], [1.569, 0.899, 0.548], [2.67, 10.011, 11.075], [3.162, 4.104, 6.186], [5.298, 6.462, 5.866], [9.013, 6.774, 9.142], [10.784, 0.338, 4.949], [10.719, 3.189, 4.086], [7.291, 1.532, 7.995], [8.484, 0.417, 3.114], [2.875, 6.348, 4.916], [4.409, 9.062, 9.314], [3.343, 10.101, 2.651], [9.086, 10.323, 1.004], [0.039, 8.161, 5.241], [7.945, 9.22, 3.193], [2.956, 1.265, 2.747], [7.833, 6.392, 6.571], [4.501, 1.22, 6.792], [1.32, 0.219, 9.421], [5.515, 2.784, 4.45], [1.399, 4.982, 11.215], [0.098, 7.596, 8.836], [1.706, 6.025, 7.305], [6.441, 10.565, 8.568], [4.243, 5.691, 10.297], [8.584, 3.844, 9.631], [4.149, 7.957, 0.328], [9.206, 3.336, 7.057], [6.113, 0.722, 1.83], [8.581, 0.095, 9.748], [6.848, 8.422, 5.14], [9.73, 9.034, 10.178], [9.672, 8.696, 7.389], [3.189, 5.903, 1.366], [2.864, 3.274, 1.102], [5.796, 3.751, 11.067], [1.066, 10.97, 3.493], [5.836, 5.896, 1.016], [10.423, 8.159, 1.288], [0.838, 4.769, 5.164], [6.188, 3.58, 2.361], [10.518, 1.365, 9.793], [0.142, 10.252, 0.048], [8.827, 1.878, 11.333], [1.129, 4.544, 2.513]], "Si": [[6.587, 7.33, 6.344], [10.17, 7.781, 6.112], [2.143, 5.305, 5.916], [4.438, 6.332, 4.521], [0.049, 4.585, 3.752], [8.916, 10.408, 2.609], [5.304, 4.552, 9.704], [5.388, 9.464, 8.079], [10.213, 9.378, 0.259], [2.065, 4.664, 1.223], [6.508, 4.38, 0.955], [0.262, 6.224, 7.982], [9.934, 8.067, 8.916], [5.517, 0.458, 0.365], [7.8, 2.535, 6.822], [7.115, 0.45, 9.191], [2.64, 11.287, 3.496], [0.442, 1.529, 8.935], [0.38, 4.149, 10.26], [4.42, 6.297, 0.328], [2.851, 1.664, 1.174], [4.537, 11.329, 5.87], [9.014, 3.492, 11.113], [4.142, 9.401, 10.845], [1.414, 11.066, 10.944]], "Zr": [[4.742, 3.146, 6.793], [10.391, 2.115, 5.724], [6.747, 1.19, 3.675], [3.175, 8.203, 2.321], [8.281, 5.211, 8.188], [10.932, 7.781, 3.235]]}}, "structure_relaxed_by_dft": {"cubic_cell_side_angstrom": 11.364, "positions_angstrom": {"B": [[9.359, 0.922, 10.116], [7.9, 8.453, 4.429], [11.187, 11.159, 4.03], [5.197, 3.825, 3.505]], "O": [[1.14, 2.806, 9.881], [10.428, 6.255, 6.833], [4.426, 4.93, 3.453], [5.311, 10.309, 11.349], [11.205, 4.833, 8.939], [4.366, 7.554, 3.44], [7.713, 1.953, 5.101], [5.766, 7.891, 7.492], [10.677, 5.92, 3.63], [4.512, 9.994, 6.597], [0.725, 1.874, 7.411], [9.089, 7.904, 4.905], [5.583, 0.033, 4.511], [4.477, 3.503, 8.631], [10.431, 3.832, 11.292], [3.032, 0.193, 5.049], [6.225, 0.97, 10.032], [1.477, 7.993, 2.804], [7.972, 4.021, 0.795], [6.345, 5.345, 9.106], [6.874, 3.607, 7.002], [4.067, 1.238, 0.113], [10.362, 10.152, 3.458], [1.626, 0.88, 0.678], [2.696, 9.849, 11.234], [3.176, 4.006, 6.191], [5.223, 6.156, 5.595], [8.91, 6.644, 9.201], [10.787, 0.54, 5.075], [10.692, 3.145, 3.875], [7.546, 1.186, 7.662], [8.343, 0.443, 3.128], [2.659, 6.243, 4.936], [4.233, 9.165, 9.144], [3.34, 10.28, 2.727], [9.082, 10.277, 1.103], [0.062, 8.252, 5.412], [7.967, 9.162, 3.266], [3.114, 1.493, 2.703], [7.658, 6.26, 6.597], [4.729, 1.213, 6.763], [1.497, 0.205, 9.511], [5.282, 2.941, 4.512], [1.239, 5.095, 11.252], [0.065, 7.45, 8.93], [1.653, 5.885, 7.354], [6.49, 10.265, 8.377], [4.104, 5.581, 10.299], [8.487, 3.636, 9.536], [4.329, 7.951, 0.241], [9.393, 2.991, 6.815], [6.238, 0.935, 1.493], [8.574, 11.268, 9.649], [6.733, 8.237, 5.065], [9.658, 8.879, 10.299], [9.581, 8.615, 7.529], [3.128, 6.05, 1.325], [2.866, 3.381, 0.966], [5.637, 3.6, 11.039], [1.028, 11.31, 3.417], [5.807, 5.787, 1.0], [10.422, 8.128, 1.461], [0.799, 4.396, 5.299], [6.023, 3.511, 2.402], [10.495, 1.208, 9.43], [0.167, 10.182, 0.107], [8.938, 1.679, 11.188], [1.272, 4.602, 2.606]], "Si": [[6.389, 7.121, 6.217], [10.118, 7.787, 6.222], [2.099, 5.147, 5.988], [4.174, 6.251, 4.362], [0.108, 4.538, 3.745], [8.878, 10.398, 2.699], [5.153, 4.446, 9.706], [5.258, 9.361, 7.879], [10.186, 9.309, 0.393], [2.075, 4.762, 1.229], [6.387, 4.235, 0.958], [0.207, 6.112, 8.023], [9.839, 7.939, 9.026], [5.554, 0.583, 0.103], [7.885, 2.373, 6.617], [7.176, 0.254, 8.923], [2.627, 0.147, 3.493], [0.651, 1.524, 8.984], [0.319, 4.13, 10.326], [4.415, 6.294, 0.325], [2.922, 1.771, 1.1], [4.506, 11.362, 5.722], [8.924, 3.3, 11.034], [4.178, 9.382, 10.718], [1.479, 10.978, 11.029]], "Zr": [[4.862, 3.142, 6.711], [10.972, 2.376, 5.779], [6.626, 1.361, 3.486], [3.186, 8.444, 2.175], [8.08, 5.119, 8.239], [10.979, 7.872, 3.401]]}}, "run_times": ["melt and quench on the learned potential PET-MAD-S 1.6 (with VASP's single points, to correct its pressure), 6 runs (98 to 103 atoms): 2,678 to 8,295 s each on 4 vCPUs (AMD EPYC, Intel Xeon).", "r²SCAN+rVV10 relaxation in VASP, 6 runs (98 to 103 atoms): 337 to 1,993 s each on 16 vCPUs (AMD EPYC).", "r²SCAN response to a field in VASP, 4 runs (98 to 103 atoms): 1,131 to 2,935 s each on 16 vCPUs (AMD EPYC, Intel Xeon).", "r²SCAN response to a field in VASP (again, by damped steps, as the Born charges had missed their sum rule), 3 runs (98 to 103 atoms): 1,055 to 4,956 s each on 16 vCPUs (AMD EPYC, Intel Xeon).", "r²SCAN+rVV10 force constants in VASP, 4 runs (98 to 103 atoms): 407 to 1,733 s each on 16 vCPUs (AMD EPYC, Intel Xeon).", "r²SCAN+rVV10 elastic constants in VASP, 5 runs (98 to 103 atoms): 775 to 1,772 s each on 16 vCPUs (AMD EPYC, Intel Xeon).", "HSE06 levels in VASP, 4 runs (98 to 103 atoms): 129 to 221 s each on 16 vCPUs (AMD EPYC, Intel Xeon).", "r²SCAN optical spectrum in VASP, 4 runs (98 to 103 atoms): 583 to 1,348 s each on 16 vCPUs (AMD EPYC).", "r²SCAN+rVV10 elastic constants in VASP, with no result: 1,149 s on 16 vCPUs (AMD EPYC)."]}